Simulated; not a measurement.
{"formula": "Sr3Ta4O12", "space_group": "Im-3", "property": "Bader charges", "method": {"name": "r²SCAN, with Bader's analysis of the density", "program": "our DFT code", "known_error": "In our tests on over 100 crystals, our DFT code's and VASP's mean charges of an element differed by 0.01 e in the median, and by about 0.3 e at most, in perchlorates, where our DFT code's match a calculation with all the electrons."}, "notes": ["A Bader charge is not an oxidation state: in a salt it's usually smaller, and in an alloy it also counts how the atoms share the space.", "Our own script averages the atoms' charges, and gives any maximum of the density on a bond between two like atoms of a non-metal or metalloid to those atoms.", "Electrons between the atoms, as in an electride, count as an atom's unless the density has a maximum there.", "The values leave out spin–orbit coupling."], "values": {"mean_charges_e": {"Sr": 1.63, "Ta": 2.83, "O": -1.35}, "mean_basin_volumes_Å3": {"Sr": 15.9, "Ta": 9.4, "O": 13.8}}, "structure": {"cell": {"a": 7.988}, "sites": [["Sr", "6b", 0, 0.5, 0.5], ["Ta", "8c", 0.25, 0.25, 0.25], ["O", "24g", 0, 0.2496, 0.2619]], "relaxed_in": "r²SCAN", "starting_structure": "a calculated one from the Alexandria database"}, "ground_state": {"method": "r²SCAN", "program": "our DFT code", "energy_above_hull_meV_per_atom": 26, "magnetic_order": "none"}, "run_times": {"this_property": ["Our DFT code, r²SCAN single point with Bader charges (19 atoms, 7×7×7 k-mesh): 30 s on 4 vCPUs (AMD EPYC)."]}}